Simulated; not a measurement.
{"formula": "Cs3BP2", "space_group": "C2/c", "property": "pair of antisites", "of": {"defect": "B and Cs on each other's sites", "ends_as": "another defect, in which an exchanged atom lies far from the site that it was given", "charge": 0}, "method": {"name": "r²SCAN+rVV10 supercell, relaxed in a fixed cell", "program": "dft", "known_error": "It wasn't checked against measurement; in our tests larger cells changed it by up to 0.52 eV, and may change it by more where the two atoms aren't neighbours or leave their sites."}, "notes": ["Two nearby atoms of unlike elements, from among B and Cs, were exchanged in a supercell of 60 atoms that repeats every 13.3 Å, and all atoms were relaxed in the fixed cell.", "Only the neutral defect was calculated, though in a crystal with a gap a charged one may cost less.", "An element's sites are numbered in the order in which the structure lists them.", "The remaining notes are on the crystal's structure and ground state.", "The gap in r²SCAN+rVV10 is typically 20 to 30% too narrow, by our tests."], "caution": "Some of these results are doubtful; see the notes after them.", "structure": {"cell": {"a": 9.76, "b": 9.581, "c": 9.824, "beta": 109.77}, "sites": [["Cs", "4e", 0, 0.1593, 0.25], ["Cs", "8f", 0.2032, 0.4495, 0.9823], ["B", "4e", 0, 0.788, 0.25], ["P", "8f", 0.1188, 0.2142, 0.6481]], "relaxed_in": "r²SCAN+rVV10", "starting_structure": "a measured one from the Crystallography Open Database"}, "values": {"energy_to_exchange_two_nearby_atoms_eV": 3.92}, "ground_state": {"method": "r²SCAN+rVV10", "program": "dft", "energy_above_hull_meV_per_atom": 0, "magnetic_order": "none"}, "notes_on_the_results": {"notes": ["The cheapest pair that stays exchanged is B–Cs2 (4.94 Å), whose exchange takes 3.92 eV.", "The exchanged Cs ends 2.3 Å and the exchanged B ends 2.5 Å from the site that it was given, so the energy is that of what the swap turns into, and not of a plain pair of antisites. The distances that shorten by 0.4 Å or more, to under 3.6 Å, are 1 Cs–Cs from 4.94 to 3.54 Å, 1 B–P from 3.55 to 1.72 Å, 1 B–P from 3.84 to 1.84 Å, 1 Cs–P from 3.99 to 3.50 Å, 1 B–Cs from 4.93 to 3.38 Å, 1 B–B from 3.36 to 2.00 Å and 2 more, which may include new bonds. In all, 3 Cs, 1 B and 1 P move by 0.9 to 3.0 Å.", "The crystal's gap in r²SCAN+rVV10 is 2.06 eV, and the swap leaves 6.0 electrons in it, about 0.7 eV above the valence band, and 2.0 empty states in it, about 1.4 eV above the valence band.", "One Cs lies 8.0 Å away, about as far as the supercell reaches, yet its bond to one P, which is 6.9 Å from the defect, goes from 3.79 to 3.61 Å. So the distortion may be that of the defect and its copies together, and a lone one's may differ. A learned potential (PET-OMat) gave DFT its first guess, and found no other low minimum by pushing the atoms around this pair, leaving aside any in which it goes back. B–Cs2 (3.36 Å), B–Cs2 (3.54 Å), B–Cs1 (3.56 Å), B–Cs1 (5.03 Å) and B–Cs1 (4.94 Å) don't count, since on relaxing one of the two atoms goes back to its own site. But the exchange of B–Cs1 (5.03 Å) then leaves another defect, with an atom of B 1.2 Å from the nearest B site. That takes only about 2.4 eV, on the relaxation's k-points and with no further check, so the crystal may disorder more easily than its swap suggests. A further pair was relaxed only with that potential, which can't rule out B–Cs2 (4.99 Å)."]}, "run_times": {"this_property": ["The learned potential PET-OMat, relaxations of a supercell with an antisite pair, 2 runs (60 atoms): 63 s (3 defect positions) and 1.7 min (4 defect positions) on 16 vCPUs.", "r²SCAN+rVV10 relaxation in a fixed cell, 9 runs (60 atoms, 4 k-points): from 32 s (7 steps) to 3.3 min (44 steps) on 16 vCPUs (AMD EPYC), summing to 16 min.", "r²SCAN+rVV10 single point, 15 runs (60 atoms): from 27 s (8 k-points) to 57 s (4 k-points, spin-polarised) on 16 vCPUs (AMD EPYC), summing to 8.9 min.", "r²SCAN+rVV10 single point, 2 runs (12 atoms): 11 s (20 k-points) and 15 s (40 k-points) on 4 vCPUs (AMD EPYC).", "Together these used 7.3 vCPU-hours.", "Its runs, timed or not, include those on the perfect crystal."]}}